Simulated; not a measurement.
{"material": "amorphous SiO₂/largely crystalline HfO₂ with an oxide layer of 50% La and 50% Nb, at 10.9×10¹⁴ cations/cm²", "family": "thinner and thicker dipole layers between amorphous silica and largely crystalline hafnia", "design": {"dopant": "La", "codopant": "Nb", "share": 50, "cations": 12}, "added_cations_1e14_per_cm2": {"La": 5.44, "Nb": 5.44}, "method": "Learned potentials made this structure. NEP89 quenched the two films, and PET-MAD relaxed them, and then, with every mass set to 25 u, melted the middle of the stack at 5000 K, held it at 3200 K for 4.5 ps, cooled it to 1400 K in 9 ps and then to 100 K, and relaxed it. r²SCAN at 500 eV (PAW, Γ point, dipole correction) then relaxed it for up to 12 steps, towards 0.12 eV/Å. Atoms tagged 0 stayed where the potentials put them, and those tagged 2 moved as one body. The undoped stacks' and crystalline oxides' values were calculated beforehand in the DFT code, with the same PAW files. A threshold shift is the vacuum step of a blank, which is the same stack with a layer of HfO₂, less this stack's. The blank's layer has as many cations as this one. What HSE06 adds to the blank is taken from a blank with eight. No cell was tested for whether bonds still join the silica to the hafnia.", "check_against_measurements": "At this dose the method failed its check. With La, Al and Y, mean shifts from the blank were 0.37 V off, where predicting no shift gives 0.29, though the three came out in the measured order. From the stack with no layer, which wasn't the check's zero, they were 0.20 V off. The measured values were interpolated or scaled from other doses, and the other elements and quantities are unchecked at this one. Measured with La alone, in other stacks: −55 mV for each 10¹⁴/cm² (Suarez-Segovia et al., IEEE Electron Device Letters), and −0.35 V from a cap of unknown dose (Sato et al., VLSI Symposium 2008). No measured shift was compared for Nb.", "limits": "There is no silicon channel, gate metal or fixed charge, and the layer was put at the interface by hand. The potentials have no explicit long-range electrostatics. PET-MAD's energies favour large dipoles more than r²SCAN's do, so it probably exaggerates differences between layers. The slab's free faces can set its gap. The melt's height is fixed by an assumed volume for each oxide, which the added thickness mostly repeats.", "note": "This is one small glass. Its step scatters from glass to glass by 0.6 to 1.2 V, depending on the layer, so only the mean of many is a prediction. A state's shares are as the DFT code divides it among the atoms, and another division would give other shares.", "zero_of_the_shifts": "The blank only adds HfO₂ to HfO₂, which should shift nothing, yet its vacuum step lies 0.41 ± 0.05 V from that of the stack with no layer, for an unknown cause. So the zero of these shifts is unsure by about that much, and those from the blank were mostly more negative than the measured ones.", "threshold_shift_of_all_cells_V": {"mean": -0.447, "standard_error": 0.075, "cells": 128, "mean_from_the_stack_with_no_layer": -0.037}, "r2SCAN": {"vacuum_step_hafnia_less_silica_eV": -1.159, "slab_gap_eV": 3.349, "highest_filled_state_shares": {"O": 0.94, "Si": 0.0, "Hf": 0.04, "La": 0.02, "Nb": 0.0}, "lowest_empty_state_shares": {"O": 0.31, "Si": 0.02, "Hf": 0.01, "La": 0.02, "Nb": 0.65}, "threshold_shift_V": 0.062, "largest_force_left_eV_per_angstrom": 0.226, "dopants": {"La": {"effective_coordination_number": 5.27, "oxygen_bond_angstrom": 2.404, "share_of_its_oxygens_on_Si": 0.29, "share_of_its_oxygens_on_Hf": 0.42}, "Nb": {"effective_coordination_number": 4.5, "oxygen_bond_angstrom": 1.91, "share_of_its_oxygens_on_Si": 0.3, "share_of_its_oxygens_on_Hf": 0.33}}, "Si_O_Si_bridges": 42, "oxygens_on_one_Si": 12, "O_O_bonds": 0}, "structure_from_the_learned_potentials": {"cell_angstrom": [10.5, 10.5, 32.0], "elements": "O O Si O Si Si Si O O O O Si O O O O O O O Si O Si O Si O Si Si O O Si O Si O O O O O Si O O Si O Si Si O O Si O O O O Si Si O O O Si O Si O O O O O O O O Si O Si Si O O O O O Hf O O Hf Hf Hf O O Hf O O O O O Hf O O Hf Hf Hf Hf O O O O O Hf O Hf O O O Hf O O O O O O O Hf Hf Hf Hf Hf O Hf Hf O O O O O O Hf O O Hf O O O Hf O O Hf O O O La Nb La O O O O O O La O O O O O La O O Nb O Nb O O O O La O Nb O O O Nb Nb O O La", "tags": "101011100100100101101010100100100100001110111010000001001110011101100010112121111111211222211212121111211221211222221111112121111111211112211111111111111111111111111111111111111111", "positions_angstrom": [[10.475, 4.612, 13.706], [4.858, 1.587, 7.832], [6.378, 6.178, 10.281], [4.294, 5.002, 6.911], [9.36, 5.763, 13.915], [8.423, 9.752, 13.41], [3.654, 7.184, 10.259], [9.667, 4.363, 6.315], [8.791, 8.791, 8.458], [4.385, 2.402, 14.456], [9.619, 6.216, 7.978], [8.195, 3.984, 6.936], [7.345, 7.455, 10.636], [8.882, 0.385, 5.364], [7.023, 5.058, 6.58], [9.959, 4.334, 10.485], [2.601, 3.229, 6.099], [2.047, 9.531, 13.218], [8.137, 2.61, 11.022], [2.325, 1.642, 6.2], [4.958, 6.465, 10.979], [7.65, 1.052, 6.21], [2.427, 6.204, 10.326], [9.894, 7.629, 8.715], [5.715, 4.521, 13.365], [5.708, 5.776, 7.168], [1.197, 8.036, 6.439], [8.854, 6.203, 12.426], [0.794, 8.129, 8.036], [0.125, 5.529, 6.885], [3.683, 1.195, 10.136], [8.999, 10.402, 8.464], [2.305, 1.253, 7.803], [6.61, 8.123, 17.022], [0.942, 1.291, 5.457], [7.701, 0.554, 7.762], [5.988, 5.991, 8.755], [3.509, 1.893, 8.71], [4.328, 0.126, 12.422], [8.266, 1.748, 16.072], [6.538, 4.976, 14.678], [0.524, 9.231, 5.586], [3.523, 9.221, 12.602], [4.83, 1.131, 11.278], [8.16, 4.728, 14.475], [8.339, 3.732, 8.533], [4.55, 3.426, 13.2], [3.242, 3.494, 8.719], [4.696, 9.592, 7.276], [5.389, 7.23, 6.506], [7.774, 2.646, 6.157], [4.857, 0.524, 6.574], [4.173, 8.086, 7.183], [7.253, 4.89, 10.671], [3.883, 7.493, 8.677], [3.593, 0.827, 5.591], [8.47, 3.947, 10.138], [9.011, 8.768, 12.255], [8.768, 7.422, 11.392], [1.544, 5.079, 7.545], [6.196, 0.616, 5.676], [4.934, 2.636, 11.85], [6.053, 4.093, 15.941], [9.978, 7.357, 10.31], [0.556, 6.672, 5.818], [8.924, 0.345, 10.031], [3.001, 3.978, 13.243], [10.387, 0.167, 5.944], [2.803, 8.039, 6.323], [2.924, 4.26, 7.314], [7.856, 1.049, 11.035], [10.269, 0.291, 7.554], [4.99, 2.774, 23.378], [8.452, 0.941, 23.81], [6.05, 4.504, 24.812], [3.317, 3.761, 17.876], [1.775, 6.251, 25.789], [5.002, 6.243, 23.35], [5.847, 0.95, 21.171], [1.424, 6.221, 22.1], [3.351, 4.438, 19.803], [4.016, 0.625, 20.195], [1.006, 7.149, 12.845], [8.466, 8.143, 23.822], [9.46, 1.002, 25.567], [0.466, 4.551, 22.635], [4.564, 6.113, 19.458], [6.048, 1.004, 24.82], [8.246, 2.752, 25.914], [3.105, 8.002, 25.751], [6.938, 6.256, 24.194], [0.56, 1.006, 22.608], [0.117, 1.031, 17.586], [1.776, 9.748, 25.793], [4.066, 7.976, 23.935], [6.939, 2.753, 24.195], [1.433, 2.852, 22.002], [8.244, 6.246, 25.91], [7.704, 6.345, 22.291], [2.411, 9.603, 20.467], [7.666, 9.716, 21.99], [8.192, 6.22, 17.878], [9.462, 4.502, 25.554], [9.922, 6.227, 20.972], [6.669, 2.726, 20.276], [3.101, 1.0, 25.74], [0.024, 2.744, 24.851], [7.85, 8.184, 19.839], [6.939, 9.754, 24.198], [8.409, 4.473, 23.852], [2.504, 6.214, 23.937], [8.244, 9.748, 25.92], [0.023, 6.25, 24.854], [0.022, 9.748, 24.862], [6.048, 8.004, 24.821], [0.736, 4.497, 26.627], [4.012, 4.498, 23.886], [4.046, 1.035, 23.867], [6.83, 10.089, 19.977], [8.89, 4.541, 21.851], [1.626, 2.543, 17.801], [1.121, 1.799, 13.602], [9.461, 8.002, 25.563], [8.905, 7.955, 21.795], [3.103, 4.504, 25.739], [2.64, 1.064, 18.772], [3.058, 1.169, 21.948], [2.533, 9.733, 23.916], [9.922, 3.286, 18.091], [10.105, 9.813, 20.961], [3.573, 7.752, 20.137], [4.982, 9.737, 23.374], [0.735, 1.002, 26.636], [9.124, 1.026, 21.862], [3.059, 7.773, 22.082], [2.71, 8.259, 18.31], [2.01, 6.219, 20.146], [1.774, 2.749, 25.787], [0.734, 7.996, 26.634], [7.761, 4.422, 20.21], [1.422, 9.727, 22.199], [4.695, 3.002, 20.097], [0.413, 7.979, 22.53], [2.491, 2.778, 23.907], [5.982, 5.727, 17.573], [0.598, 8.469, 13.968], [9.506, 2.512, 14.275], [6.304, 0.691, 10.729], [5.537, 0.604, 18.701], [5.0, 9.13, 20.225], [9.711, 7.094, 14.754], [4.224, 7.001, 16.211], [3.434, 8.543, 11.139], [0.806, 9.798, 18.737], [1.643, 3.3, 19.912], [10.138, 7.942, 17.904], [9.751, 9.96, 14.306], [5.038, 9.978, 15.865], [3.0, 4.477, 21.943], [1.229, 5.013, 11.65], [9.953, 2.789, 21.292], [7.556, 2.754, 22.207], [8.73, 1.793, 17.841], [6.422, 6.531, 15.001], [2.488, 7.268, 16.753], [1.549, 5.796, 17.155], [8.163, 0.682, 12.63], [1.015, 3.333, 15.847], [8.192, 1.247, 19.987], [5.122, 1.811, 16.763], [7.133, 9.211, 14.18], [5.623, 8.455, 15.152], [8.236, 10.15, 18.097], [1.554, 8.418, 15.616], [7.08, 2.76, 18.219], [8.261, 8.169, 17.966], [2.294, 2.618, 14.699], [2.753, 1.572, 16.218], [4.395, 8.341, 13.673], [10.23, 5.503, 18.709]]}, "structure_after_r2SCAN": {"cell_angstrom": [10.5, 10.5, 32.0], "elements": "O O Si O Si Si Si O O O O Si O O O O O O O Si O Si O Si O Si Si O O Si O Si O O O O O Si O O Si O Si Si O O Si O O O O Si Si O O O Si O Si O O O O O O O O Si O Si Si O O O O O Hf O O Hf Hf Hf O O Hf O O O O O Hf O O Hf Hf Hf Hf O O O O O Hf O Hf O O O Hf O O O O O O O Hf Hf Hf Hf Hf O Hf Hf O O O O O O Hf O O Hf O O O Hf O O Hf O O O La Nb La O O O O O O La O O O O O La O O Nb O Nb O O O O La O Nb O O O Nb Nb O O La", "tags": "101011100100100101101010100100100100001110111010000001001110011101100010112121111111211222211212121111211221211222221111112121111111211112211111111111111111111111111111111111111111", "positions_angstrom": [[10.394, 4.561, 13.715], [4.858, 1.587, 7.832], [6.353, 6.138, 10.286], [4.294, 5.002, 6.911], [9.325, 5.763, 13.922], [8.494, 9.748, 13.404], [3.65, 7.206, 10.278], [9.667, 4.363, 6.315], [8.791, 8.791, 8.458], [4.381, 2.583, 14.606], [9.619, 6.216, 7.978], [8.195, 3.984, 6.936], [7.32, 7.408, 10.62], [8.882, 0.385, 5.364], [7.023, 5.058, 6.58], [9.957, 4.378, 10.46], [2.601, 3.229, 6.099], [2.104, 9.498, 13.311], [8.192, 2.618, 11.046], [2.325, 1.642, 6.2], [4.924, 6.402, 10.968], [7.65, 1.052, 6.21], [2.381, 6.274, 10.328], [9.894, 7.629, 8.715], [5.585, 4.716, 13.489], [5.708, 5.776, 7.168], [1.197, 8.036, 6.439], [8.861, 6.204, 12.42], [0.794, 8.129, 8.036], [0.125, 5.529, 6.885], [3.722, 1.303, 10.181], [8.999, 10.402, 8.464], [2.305, 1.253, 7.803], [6.9, 8.5, 17.066], [0.942, 1.291, 5.457], [7.701, 0.554, 7.762], [5.988, 5.991, 8.755], [3.509, 1.893, 8.71], [4.317, 0.187, 12.454], [8.416, 2.176, 16.296], [6.477, 5.188, 14.764], [0.524, 9.231, 5.586], [3.591, 9.246, 12.691], [4.858, 1.195, 11.341], [8.07, 4.811, 14.47], [8.339, 3.732, 8.533], [4.528, 3.51, 13.278], [3.242, 3.494, 8.719], [4.696, 9.592, 7.276], [5.389, 7.23, 6.506], [7.774, 2.646, 6.157], [4.857, 0.524, 6.574], [4.173, 8.086, 7.183], [7.219, 4.843, 10.675], [3.883, 7.493, 8.677], [3.593, 0.827, 5.591], [8.474, 3.953, 10.138], [8.904, 8.777, 12.194], [8.741, 7.408, 11.377], [1.544, 5.079, 7.545], [6.196, 0.616, 5.676], [5.033, 2.67, 11.989], [6.037, 4.364, 16.076], [9.964, 7.366, 10.308], [0.556, 6.672, 5.818], [8.935, 0.356, 10.026], [2.948, 3.952, 13.196], [10.387, 0.167, 5.944], [2.803, 8.039, 6.323], [2.924, 4.26, 7.314], [7.886, 1.06, 11.046], [10.269, 0.291, 7.554], [5.148, 3.384, 23.613], [8.62, 1.558, 24.037], [6.208, 5.118, 25.043], [3.72, 4.098, 18.127], [1.934, 6.865, 26.02], [5.171, 6.844, 23.591], [5.998, 1.53, 21.422], [1.603, 6.861, 22.356], [3.508, 5.064, 19.956], [4.173, 1.172, 20.449], [1.034, 7.13, 12.863], [8.627, 8.766, 24.05], [9.619, 1.616, 25.797], [0.629, 5.173, 22.888], [4.685, 6.718, 19.509], [6.207, 1.618, 25.05], [8.405, 3.366, 26.144], [3.263, 8.616, 25.981], [7.096, 6.871, 24.424], [0.707, 1.67, 22.842], [0.251, 1.725, 18.004], [1.934, 10.362, 26.023], [4.229, 8.585, 24.162], [7.097, 3.367, 24.425], [1.589, 3.516, 22.217], [8.403, 6.86, 26.14], [7.866, 6.965, 22.535], [2.565, 10.155, 20.682], [7.842, 10.346, 22.212], [8.358, 6.74, 18.283], [9.621, 5.117, 25.785], [10.087, 6.838, 21.249], [6.785, 3.309, 20.505], [3.259, 1.614, 25.971], [0.182, 3.358, 25.081], [8.014, 8.759, 20.106], [7.097, 10.368, 24.428], [8.556, 5.076, 24.088], [2.676, 6.83, 24.175], [8.402, 10.362, 26.15], [0.181, 6.864, 25.084], [0.181, 10.362, 25.093], [6.206, 8.618, 25.052], [0.894, 5.111, 26.857], [4.169, 5.108, 24.112], [4.208, 1.643, 24.1], [7.018, 10.664, 20.224], [9.017, 5.158, 22.094], [1.867, 3.155, 18.012], [0.967, 1.926, 14.126], [9.619, 8.616, 25.793], [9.081, 8.576, 22.026], [3.261, 5.118, 25.969], [2.801, 1.652, 19.061], [3.196, 1.716, 22.186], [2.687, 10.337, 24.146], [9.947, 3.99, 18.114], [10.284, 10.457, 21.193], [3.725, 8.345, 20.313], [5.146, 10.347, 23.606], [0.894, 1.616, 26.866], [9.287, 1.674, 22.078], [3.299, 8.352, 22.29], [2.846, 8.846, 18.444], [2.174, 6.874, 20.417], [1.933, 3.363, 26.018], [0.892, 8.611, 26.865], [7.882, 5.011, 20.475], [1.588, 10.404, 22.418], [4.855, 3.715, 20.481], [0.597, 8.629, 22.764], [2.644, 3.395, 24.125], [6.278, 5.993, 17.776], [0.69, 8.394, 14.06], [9.303, 2.538, 14.212], [6.323, 0.724, 10.778], [5.728, 1.293, 18.992], [5.169, 9.721, 20.37], [9.738, 7.071, 14.76], [4.467, 7.399, 16.516], [3.52, 8.536, 11.229], [0.942, 10.375, 18.956], [1.744, 4.014, 20.026], [10.287, 8.483, 18.07], [9.846, 9.895, 14.269], [5.149, 10.258, 15.989], [3.139, 5.091, 22.141], [1.214, 5.045, 11.664], [10.122, 3.438, 21.484], [7.722, 3.34, 22.437], [8.852, 2.459, 18.068], [6.49, 6.74, 15.096], [2.731, 7.594, 17.07], [2.016, 6.115, 17.819], [8.243, 0.699, 12.632], [1.487, 4.02, 16.07], [8.355, 1.87, 20.173], [5.174, 2.211, 16.962], [7.199, 9.389, 14.249], [5.722, 8.716, 15.319], [8.349, 10.65, 18.354], [1.663, 8.215, 15.682], [7.197, 3.443, 18.421], [8.406, 8.69, 18.189], [2.304, 2.868, 14.922], [2.784, 1.906, 16.494], [4.494, 8.485, 13.819], [10.419, 6.058, 19.028]]}, "run_times": ["melt and quench of 2 cells with the learned potential PET-MAD, 64 runs (180 atoms): 2,250 to 5,180 s each on 4 vCPUs (AMD EPYC, Intel Xeon).", "r²SCAN relaxation, 128 runs (180 atoms): 137 to 967 s each on 16 vCPUs (AMD EPYC, Intel Xeon).", "HSE06 single point, 4 runs (180 atoms): 591 to 1,078 s each on 16 vCPUs (AMD EPYC, Intel Xeon)."]}